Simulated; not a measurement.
{"formula": "NH4ZrF5·H2O", "space_group": "P2_1/c", "property": "band gap", "method": {"name": "HSE06, without phonons or spin–orbit coupling, but for the values that name the coupling", "program": "dft"}, "notes": ["Coordinates of k are in the reciprocal axes of the conventional cell."], "values": {"band_gap_eV": 8.09, "gap_type": "direct", "valence_top_at": "Γ", "conduction_bottom_at": "Γ", "least_direct_gap_eV": 8.09, "band_gap_with_spin_orbit_eV": 8.09}, "structure": {"cell": {"a": 6.703, "b": 7.45, "c": 11.175, "beta": 112.54}, "sites": [["N", "4e", 0.0875, 0.0681, 0.3588], ["H", "4e", 0.0441, 0.5924, 0.1177], ["H", "4e", 0.1362, 0.5644, 0.8725], ["H", "4e", 0.0402, 0.1005, 0.2627], ["H", "4e", 0.2095, 0.1516, 0.413], ["H", "4e", 0.4757, 0.5475, 0.1954], ["H", "4e", 0.5064, 0.6605, 0.8069], ["Zr", "4e", 0.2783, 0.5555, 0.5456], ["O", "4e", 0.4264, 0.553, 0.7637], ["F", "4e", 0.006, 0.5764, 0.5957], ["F", "4e", 0.1899, 0.7049, 0.3818], ["F", "4e", 0.2888, 0.6806, 0.1081], ["F", "4e", 0.2996, 0.2036, 0.1067], ["F", "4e", 0.3955, 0.1042, 0.9164]], "relaxed_in": "r²SCAN+rVV10", "starting_structure": "a measured one from the Crystallography Open Database"}, "ground_state": {"method": "r²SCAN+rVV10", "program": "dft", "energy_above_hull_meV_per_atom": 0, "band_gap_eV": 6.59, "magnetic_order": "none"}, "notes_on_the_results": {"notes": ["The conduction bands are as low at the zone-boundary point k = (0, 0.5, 0), to within 0.01 eV.", "Spin–orbit coupling doesn't change the gap in r²SCAN on this structure, and so is taken not to change HSE06's."], "on_the_method": {"known_error": "In our tests on 19 crystals other than halides to which it gave over 6 eV, HSE06 missed the measured gap, mostly an edge of absorption, by 0.65 eV on average, and was usually too narrow."}}, "run_times": {"this_property": ["HSE06 single point with band energies (56 atoms, 12 k-points, bands at 7 k-points): 69 s on 16 vCPUs (AMD EPYC).", "r²SCAN single point, 2 runs (56 atoms): 10 s (24 k-points) and 17 s (80 k-points) on 16 vCPUs (AMD EPYC).", "r²SCAN single point with band energies, 2 runs (56 atoms, 24 k-points): 14 s (bands at 20 k-points) and 20 s (bands at 55 k-points) on 16 vCPUs (AMD EPYC).", "r²SCAN+SOC single point with band energies (56 atoms, 24 k-points, with a search for the band edges over many further k-points): 34 s on 16 vCPUs (AMD EPYC).", "Together these used 44 vCPU-minutes.", "Of these, the runs added for a study of the band edges with spin–orbit coupling (methods run: r²SCAN, r²SCAN+SOC) used 25 vCPU-minutes.", "A calculation may also rest on runs that weren't added for it."]}}